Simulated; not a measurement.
{"material": "amorphous Si₅₈Al₃₃Sr₉ oxynitride with 27% N", "nominal_atomic_percent": {"Al": 13.01, "N": 16.36, "O": 44.23, "Si": 22.86, "Sr": 3.55}, "how_its_cells_were_made": "The learned potential PET-MAD-S 1.6 cooled 6 melts of about 102 atoms (starting temperature 3800 to 4400 K) at 84 to 97 K/ps, with its pressure corrected to DFT's, to 45% of their starting temperature, and then to 300 K in a few ps. VASP, in r²SCAN+rVV10 without spin, then relaxed each glass's atoms and volume at 0 K. Springs kept the hot anions from pairing. So fast a quench leaves more disorder than a real glass has, and the composition may really crystallise or unmix.", "cell": "Number 5 of 6. One cell's values scatter about the glass's.", "atoms_in_the_cell": {"Al": 13, "N": 17, "O": 45, "Si": 24, "Sr": 3}, "structure": {"method": "A learned potential's quench, last relaxed in r²SCAN+rVV10 by our DFT code.", "cubic_cell_side_angstrom": 10.918, "positions_angstrom": {"Al": [[8.08, 1.45, 4.61], [3.3, 4.23, 1.87], [7.31, 8.44, 3.09], [6.87, 7.28, 8.0], [9.83, 0.42, 2.03], [1.09, 7.48, 6.82], [1.41, 8.33, 9.34], [1.52, 3.24, 7.76], [5.64, 0.22, 3.48], [7.51, 4.35, 6.8], [4.87, 8.67, 4.66], [5.18, 2.23, 5.72], [7.42, 1.46, 1.59]], "N": [[1.59, 0.47, 3.93], [10.91, 7.58, 8.27], [0.84, 6.92, 2.81], [3.57, 7.33, 3.74], [3.51, 2.33, 4.95], [9.14, 0.9, 8.76], [2.85, 0.29, 0.64], [2.98, 2.28, 8.46], [6.0, 0.38, 1.72], [4.94, 4.86, 2.58], [8.02, 5.35, 5.41], [9.82, 3.56, 9.92], [8.76, 7.7, 4.0], [0.7, 7.67, 0.14], [6.15, 7.14, 4.07], [3.59, 3.22, 0.27], [9.61, 9.33, 10.21]], "O": [[1.08, 2.31, 0.05], [9.49, 7.34, 1.54], [7.12, 10.44, 10.23], [8.69, 3.03, 4.41], [10.54, 9.76, 1.79], [8.85, 0.82, 0.58], [2.22, 4.18, 6.48], [8.35, 0.61, 6.05], [4.32, 4.63, 8.91], [7.09, 8.76, 1.41], [2.62, 4.86, 3.85], [0.35, 4.97, 0.7], [6.89, 3.05, 1.35], [5.05, 1.09, 7.0], [8.93, 9.46, 7.62], [2.33, 2.61, 2.28], [0.93, 3.06, 4.45], [6.3, 9.6, 4.0], [4.09, 10.58, 4.28], [7.63, 4.98, 2.76], [9.96, 5.29, 3.49], [8.3, 3.2, 7.7], [2.69, 5.82, 1.17], [6.26, 1.58, 4.48], [2.61, 0.32, 6.6], [10.86, 2.68, 7.61], [1.68, 4.22, 9.38], [10.76, 1.8, 2.35], [10.81, 0.19, 6.65], [2.57, 7.44, 7.97], [7.2, 7.75, 6.4], [6.46, 5.51, 0.45], [1.37, 9.98, 8.56], [4.31, 8.68, 6.28], [8.24, 7.37, 9.03], [6.62, 5.47, 7.94], [1.33, 9.02, 6.02], [4.91, 9.39, 0.22], [4.38, 6.08, 6.65], [1.33, 6.49, 5.42], [2.84, 8.71, 10.32], [8.39, 0.73, 3.03], [5.22, 7.64, 8.54], [4.03, 10.72, 9.01], [5.7, 3.76, 6.52]], "Si": [[9.98, 6.88, 3.09], [1.1, 1.93, 3.3], [9.29, 0.08, 7.23], [0.42, 3.72, 10.51], [10.28, 8.57, 0.67], [1.15, 6.36, 1.14], [4.87, 6.26, 3.49], [7.63, 6.95, 5.09], [9.54, 2.62, 8.56], [6.32, 10.01, 0.7], [3.28, 3.51, 9.58], [8.71, 10.84, 10.08], [4.07, 7.56, 7.37], [9.51, 8.38, 8.7], [3.57, 10.15, 10.47], [8.6, 4.56, 4.02], [1.21, 10.27, 7.01], [6.45, 4.54, 1.73], [2.91, 0.7, 4.88], [2.53, 1.9, 0.71], [5.1, 4.93, 7.53], [2.03, 6.46, 4.01], [3.74, 0.89, 7.88], [2.35, 3.62, 5.0]], "Sr": [[4.59, 6.93, 10.8], [8.75, 5.61, 10.7], [2.07, 9.5, 2.4]]}}, "density": {"method": "The volume that VASP's r²SCAN+rVV10 gave after the learned potential's quench.", "known_error": "It was 4% from the measured density (root mean square) in 45 oxide glasses and dense films.", "g_per_cm3": 2.87}, "thermal_conductivity": {"method": "Calculated by the harmonic theory of Allen and Feldman, in r²SCAN+rVV10 without spin, by our plane-wave PAW DFT code. That relaxed the cell's atoms again at its volume, to 0.003 eV/Å, and found its force constants by perturbation theory, at 500 eV and Γ. They were interpolated to 4×4×4 wavevectors, with the long-ranged forces of the Born charges. A mode's diffusivity sums its couplings to the others by the heat flux, and we gave that sum's delta function a Gaussian's standard deviation of 1.5 meV, which is four spacings of the lower half of the modes. The modes have Bose–Einstein statistics, and the structure is frozen at every temperature. Anharmonicity, the long free paths of sound waves, any electrons' heat and a film's interfaces are left out.", "known_error": "It usually reads low, and it failed its check on films. For about 55 bulk oxide glasses at room temperature, it gave a median 0.8 of the measured value, and 0.65 to 1.1 for eight in ten. About a quarter of those were measured as diffusivities, which we multiplied by our own heat capacities. For 19 oxide and nitride films the median was 0.8 too, but that range was 0.5 to 1.6, and it predicted the changes between one laboratory's films no better than assuming none. In–Zn and In–Ga–Zn oxides read 0.45 to 0.75, and no oxide of Hf or Zr could be checked. Other temperatures are nearly unchecked, and the cold values can be much lower still, as Si₃N₄'s was at 100 K.", "at_300_k_w_per_m_k": 0.943, "along_x_y_and_z_at_300_k_w_per_m_k": [0.959, 0.973, 0.897], "by_temperature_w_per_m_k": {"100 K": 0.401, "150 K": 0.6, "200 K": 0.748, "250 K": 0.859, "300 K": 0.943, "400 K": 1.06, "500 K": 1.13, "600 K": 1.17}}, "dielectric_response": {"method": "Perturbation theory in r²SCAN+rVV10 by our DFT code, on a shifted 2×2×2 mesh, with the ions' part from the harmonic modes at Γ. One soft mode can dominate that part in a cell.", "known_error": "These weren't themselves checked against measurements. In 356 oxide cells both constants were a median 2% above those of a method in VASP, whose static constant erred by about 25% against measured oxides. That one was 1.6 to 1.8 times too high for five of nine films with much La or Zr, and only 0.4 to 0.6 of the four highest measured constants, those of Nb₂O₅, SrTa₂O₆, LaLuO₃ and a bismuth borate.", "electronic_dielectric_constant": 2.85, "static_dielectric_constant": 6.58, "mean_born_charges_e": {"Al": 2.71, "N": -2.1, "O": -1.8, "Si": 3.09, "Sr": 2.47}}, "run_times": ["r²SCAN+rVV10 relaxation, perturbation theory with a field and Allen–Feldman sums in our DFT code (102 atoms): 415 s on 16 vCPUs (AMD EPYC)."]}